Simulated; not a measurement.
{"formula": "YScNiRh", "space_group": "F-43m", "property": "relaxed structure and formation energy", "method": {"name": "r²SCAN", "program": "dft", "known_error": "On alloys and other crystals with few anions or none in our tests, it missed measured formation enthalpies by 0.05 eV per atom and volumes by 1.5% on average. Its competing phases and elements may have used any of our builds. Put on one zero, their energies agreed within 0.13 meV per atom in nine of ten, but about one magnetic run in fifty ended in another state."}, "notes": ["A learned potential took the relaxation's first steps, and DFT finished it. No distortion of lower symmetry was looked for, except any that an order of spins or orbitals brings, so the crystal may be unstable against one.", "The hull is built from a list of measured and predicted phases of these elements, in the same method. Most of those were relaxed by a learned potential and then loosely by DFT, which in a few left the potential's cell as it was.", "In our tests the cohesive energies of 22 transition metals missed by 0.4 eV per atom on average, and a compound carries its elements' errors in proportion.", "The states at the Fermi level are averaged over about 0.1 eV.", "Our list of phases has no other structure of this formula, so none was compared."], "structure": {"cell": {"a": 6.591}, "sites": [["Y", "4a", 0, 0, 0], ["Sc", "4b", 0.5, 0.5, 0.5], ["Ni", "4c", 0.25, 0.25, 0.25], ["Rh", "4d", 0.75, 0.75, 0.75]], "relaxed_in": "r²SCAN", "before_relaxation": {"source": "a calculated one from the Alexandria database", "space_group": "F-43m", "cell": {"a": 6.644}, "sites": [["Y", "4a", 0, 0, 0], ["Sc", "4b", 0.5, 0.5, 0.5], ["Ni", "4c", 0.25, 0.25, 0.25], ["Rh", "4d", 0.75, 0.75, 0.75]]}}, "values": {"formation_energy_eV_per_atom": -0.631, "energy_above_hull_meV_per_atom": 93, "cohesive_energy_eV_per_atom": 5.19, "band_gap_eV": 0.0, "states_at_fermi_level_per_eV_per_atom": 0.57, "unenhanced_sommerfeld_coefficient_mJ_per_K2_per_mol_of_atoms": 1.34, "density_g_per_cm3": 6.85, "volume_Å3_per_atom": 17.9, "magnetic_order": "none", "dimensions_of_bonding": 3, "is_polar": false, "nearest_neighbours_Å": {"Sc–Ni": 2.85, "Y–Ni": 2.85, "Y–Rh": 2.85}, "neighbours": {"Y": "4 Rh at 2.85 Å, 4 Ni at 2.85 Å and 6 Sc at 3.30 Å", "Sc": "4 Ni at 2.85 Å, 4 Rh at 2.85 Å and 6 Y at 3.30 Å", "Ni": "4 Y at 2.85 Å, 4 Sc at 2.85 Å and 6 Rh at 3.30 Å", "Rh": "4 Y at 2.85 Å, 4 Sc at 2.85 Å and 6 Ni at 3.30 Å"}, "lowest_mixture_of_other_formulas": [{"formula": "YNi", "space_group": "Pnma", "share_of_atoms": 0.5, "formation_energy_eV_per_atom": -0.374, "structure_is_from": "the Materials Project"}, {"formula": "ScRh", "space_group": "Pm-3m", "share_of_atoms": 0.5, "formation_energy_eV_per_atom": -1.075, "structure_is_from": "the Materials Project"}], "energy_above_that_mixture_meV_per_atom": 93}, "notes_on_the_results": {"notes": ["The formation energy is relative to hcp Y (ferromagnetic in r²SCAN, unlike the real metal; the moments lower that metal by about 40 meV per Y atom), hcp Sc (ferromagnetic in r²SCAN, unlike the real metal; the moments lower that metal by about 40 meV per Sc atom), ferromagnetic fcc Ni and fcc Rh.", "Weak moments appear on a coarse mesh of k-points, but not on the finest."]}, "run_times": {"relaxation_and_ground_state": ["The learned potential PET-OMat, first guess at the structure, which DFT may not use (4 atoms): 10 s on 4 vCPUs (AMD EPYC).", "r²SCAN single point, 8 runs: from 5 s (4 atoms, 432 k-points, light settings) to 34 s (8 atoms, 256 k-points, spin-polarised, light settings) on 4 vCPUs, summing to 98 s.", "r²SCAN relaxation (4 atoms, 8×8×8 k-mesh, spin-polarised, 2 steps): 13 s on 4 vCPUs (Intel Xeon).", "r²SCAN relaxation, 2 runs (4 atoms, 14×14×14 k-mesh, spin-polarised, 4 steps): 16 to 18 s each on 16 vCPUs (Intel Xeon).", "r²SCAN single point with band energies (4 atoms, 9×9×9 k-mesh, bands at 108 k-points): 15 s on 4 vCPUs (Intel Xeon).", "Together these used 18 vCPU-minutes."]}}